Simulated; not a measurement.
{"formula": "Mg4IrCu", "space_group": "I422", "property": "electron–phonon coupling and superconductivity", "method": {"name": "Harmonic phonons and their coupling to the electrons by linear response in r²SCAN, without spin–orbit coupling, and then the isotropic Eliashberg equations, with an assumed μ* of 0.13, the conventional value (arXiv:cond-mat/9604124), which we take at the phonons' root mean square energy", "program": "dft", "known_error": "In our tests on 39 superconductors it gave 0.3 to 5.5 times the measured transition temperature, and typically 1.3 times, on 20 its λ was typically 1.5 times the value inferred from experiment, and a few metals that hardly superconduct, or don't, got transitions of up to 12 K."}, "notes": ["The mesh of phonons stands for a supercell 16 Å wide. The electrons' smearing of 0.4 eV, with which the phonons were calculated, can hide a weak charge-density wave. For the sums over the Fermi surface, the phonons and their coupling were interpolated onto a much denser mesh.", "Spin–orbit coupling is left out, which may matter with Ir.", "A transition temperature of zero means that none was found down to 0.1 K."], "caution": "Some of these results are doubtful; see the notes after them.", "structure": {"cell": {"a": 6.331, "c": 5.376}, "sites": [["Mg", "8j", 0.1774, 0.6774, 0.25], ["Ir", "2a", 0, 0, 0], ["Cu", "2b", 0, 0, 0.5]], "relaxed_in": "r²SCAN", "starting_structure": "a guess, made by putting other elements into another crystal's structure, and relaxing or resizing it with learned potentials"}, "values": {"electron_phonon_coupling_lambda": 0.12, "lambda_by_the_element_that_moves": {"Mg": 0.06, "Ir": 0.04, "Cu": 0.02}, "three_lowest_branches_share_of_lambda_percent": 39, "most_strongly_coupled_share_of_the_zone_that_gives_half_of_lambda_percent": 25, "superconducting_temperature_K": 0.0, "superconducting_temperature_at_other_mu_star_K": {"0.10": 0, "0.16": 0}, "superconducting_temperature_anisotropic_K": 0.0, "sommerfeld_coefficient_with_phonon_enhancement_mJ_per_K2_per_mol_of_formula_units": 2.8, "states_of_both_spins_at_fermi_level_per_eV_per_atom": 0.18, "plasma_energy_eV": 2.6, "root_mean_square_fermi_speed_1e6_m_per_s": 0.52, "coupling_weighted_logarithmic_mean_phonon_energy_meV": 15, "coupling_weighted_root_mean_square_phonon_energy_meV": 21, "lambda_times_mean_square_phonon_energy_meV2": 53, "phonon_energy_below_which_half_of_lambda_lies_meV": 17, "highest_phonon_energy_meV": 41}, "ground_state": {"method": "r²SCAN", "program": "dft", "energy_above_hull_meV_per_atom": 0, "magnetic_order": "none"}, "notes_on_the_results": {"notes": ["With an eighth of the points on the mesh for the Fermi surface, λ comes out 3% lower. The full mesh's density of states is within 3% of the converged one. The phonons' own mesh wasn't refined. The phonons were calculated directly at none of the wavevectors that would double the primitive cell, so an instability there could be missed."]}, "run_times": {"this_property": ["r²SCAN single point, 2 runs (6 atoms): 8 s (5×5×5 k-mesh) and 17 s (768 k-points) on 4 vCPUs (Intel Xeon).", "r²SCAN relaxation (6 atoms, 7×7×7 k-mesh, 4 steps): 15 s on 4 vCPUs (Intel Xeon).", "r²SCAN DFPT electron–phonon coupling with its ground state, Boltzmann resistivity and Eliashberg equations (6 atoms, 6×6×6 k-mesh, 3×3×3 q-mesh, 16×16×16 fine k- and q-mesh): 8.6 min on 60 vCPUs (Intel Xeon).", "Together these used 8.6 vCPU-hours."]}}